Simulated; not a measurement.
{"formula": "Cu2Al2TeS3", "space_group": "C2", "property": "point defect", "of": {"defect": "Cu on Al's site"}, "method": {"name": "r²SCAN supercell at one k-point, searched from several starting structures in PBEsol, corrected for its size, and set against HSE06's band edges", "program": "VASP 6.6.1, with our DFT code for the band edges and the permittivity, and pydefect 0.10.1 for the correction"}, "notes": ["Charges from +4 to −4 were calculated, in a supercell of 48 atoms whose images lie 10.2 Å apart. There, at one mean-value k-point, away from Γ, VASP relaxed 30 defect structures with PBEsol, and then, with r²SCAN, the best at each charge that the defect held. A relaxation stops, often at its first step in the second functional, once it is predicted to gain under 4 meV more in the first or 8 meV in the second, and that gain is counted. One that runs out of steps may have up to 50 meV left. The size correction (after Kumagai and Oba) uses a static permittivity of 8.5 to 9.1 by axis.", "The remaining notes are on the crystal's structure and ground state.", "r²SCAN puts Cu's and Ag's filled d levels too high, so such a compound's gap is typically 0.6 to 1.1 eV too narrow, and can close."], "caution": "Some of these results are doubtful; see the notes after them.", "values": {"host_band_gap_eV": 2.38, "stable_charges": null, "transition_levels": [{"charges": "0/-1", "above_valence_band_eV": null, "below_conduction_band_eV": null}, {"charges": "-1/-2", "above_valence_band_eV": null, "below_conduction_band_eV": null}], "formation_energy_with_fermi_level_at_valence_band_top_eV": {"0": null, "-1": null, "-2": 3.64, "-3": 7.0}, "formation_energy_with_fermi_level_in_mid_gap_eV": null, "growth_for_these_energies": {"favours_the_defect": "most", "chemical_potentials_from_elements_at_0_K_eV": {"Cu": -0.05, "Al": -1.39}, "in_equilibrium_with": ["the phases into which the crystal would decompose, in its place", "solid CuAlTe₂ from the Materials Project", "solid CuTe from our own calculations"]}, "opposite_growth": {"chemical_potentials_from_elements_at_0_K_eV": {"Cu": 0.0, "Al": -0.95}, "in_equilibrium_with": ["the phases into which the crystal would decompose, in its place", "elemental Cu", "solid CuAlS₂ from the Materials Project", "solid CuAl₅S₈ from the Materials Project"], "adds_to_formation_energy_eV": 0.39}, "unpaired_electrons": {"0": 2, "-1": 1, "-2": 0}}, "structure": {"cell": {"a": 12.073, "b": 5.477, "c": 5.485, "beta": 116.09}, "sites": [["Cu", "4c", 0.1373, 0, 0.8612], ["Al", "4c", 0.1321, 0.5441, 0.4006], ["Te", "2a", 0, 0.2658, 0], ["S", "2b", 0, 0.7727, 0.5], ["S", "4c", 0.25, 0.2785, 0.7402]], "relaxed_in": "r²SCAN", "starting_structure": "a calculated one from the Open Quantum Materials Database"}, "ground_state": {"method": "r²SCAN", "program": "our DFT code", "energy_above_hull_meV_per_atom": 46, "magnetic_order": "none"}, "notes_on_the_results": {"notes": ["Aligned by the mean electrostatic potential, HSE06's valence-band top lies 0.73 eV below r²SCAN's, and its conduction-band bottom 0.03 eV above r²SCAN's, whose gap is 1.63 eV with the supercell's settings. These values leave out spin–orbit coupling, which hardly changes the ground state's gap. Unless it is said below, a deep level stays put while those edges move, so its depth changes by that edge's shift.", "At a charge of 0 the hole has a wide orbital made of the band's own states, so that hole's energy is counted from the valence-band top, and moves with it from r²SCAN to HSE06. It isn't clear whether one of its orbitals shifts with a band edge from r²SCAN to HSE06, which leaves its acceptor level (between 0.28 and 1.00 eV above the valence-band top) unsettled.", "At a charge of −2, it has 3 S at 2.30 Å and 1 Te at 2.59 Å, where Al had 3 S at 2.29 Å and 1 Te at 2.57 Å. At a charge of −1, with one unpaired electron and 40% of the atoms' spin on one Cu and one Te, it has 3 S at 2.28 to 2.31 Å and 1 Te at 2.60 Å, where Al had 3 S at 2.29 Å and 1 Te at 2.57 Å. At a charge of 0, with two unpaired electrons, it has 3 S at 2.29 Å and 1 Te at 2.61 Å, where Al had 3 S at 2.29 Å and 1 Te at 2.57 Å.", "These energies put the crystal 46 meV per atom above its competing phases of other formulas, so it is taken as level with them, which narrows the chemical potentials' range or fixes them.", "The following capture's numbers are only for information, and aren't settled, since the energy of one of its two charges isn't. At a charge of −2 the defect can capture a hole from the valence-band top, which frees 1.65 eV. The atoms then move, by 1.3 amu^½ Å in mass-weighted distance, and give 0.11 eV to phonons, so the emission peaks at 1.53 eV. Of that relaxation, 0.06 eV is the correction for the cell's size, mostly for the ions' polarisation beyond it. The motion and its forces are only those within the cell. They relax too little within the cell for the phonons' energy to be told from noise, but by a classical estimate the band is 0.18 eV wide at half its height at 300 K. As it came, that energy is 35 meV, for a Huang–Rhys factor of 3.2, which is only for information. The two states' parabolas cross 5.2 eV up, which is the classical barrier to capture without light. Any error in HSE06's gap passes into these energies. This isn't the light of a transition within Cu's own d or f shells, which wasn't calculated. With so little relaxation the barrier can't be told from noise either. In our tests in GaN, this method's emission peaks were 0.15 to 0.9 eV too low.", "At a charge of −4 at least one starting structure didn't settle, or rearranged the whole cell, and is left out. Where Cu has a partly filled d or f shell, its levels are less sure, since r²SCAN misplaces such a shell.", "This method gives each carrier all of its band edge's move from r²SCAN to HSE06, or none of it, though a carrier may really take a part. Carriers that several atoms near the defect share are given none, which may leave the calculated state too low at a charge of 0 and −1. Carriers in a wide orbital are given all of it, which raises the calculated state by 4.4 eV at a charge of +4, 3.6 eV at +3, 2.9 eV at +2 and 2.2 eV at +1, and may be too much. So the energy at a charge of +4, +3, +2, +1, 0 or −1 turns on that, and isn't settled. That leaves the list of stable charges, the formation energy in mid-gap and the levels (0/−1) and (−1/−2) unsettled.", "These numbers aren't settled, and are only for information. The charges that came out stable are 0, −1 and −2. With the Fermi level at the valence-band top, the formation energy came out at 5.22 eV at a charge of +4, 3.97 eV at +3, 3.11 eV at +2, 2.60 eV at +1, 1.71 eV at 0 and 1.99 eV at −1. Counted from the valence-band top, the runs put the level (0/−1) at 0.28 eV and the level (−1/−2) at 1.65 eV. In mid-gap the formation energy came out at 0.80 eV.", "With the Fermi level near enough to the conduction-band bottom its energy may be below zero, and if so it would form until it had pushed the Fermi level back.", "The size correction reaches 1.8 eV, so the energy at a charge of −3 is less sure. Each charge's spin was chosen at a k-point that splits degenerate levels, and in PBEsol unless another came close there, so a higher one may be the true one. Only the nearest neighbours are listed, so longer bonds may be left out.", "At one or more charges, the potentials at the distant atoms, on which the correction for the supercell's size is aligned, disagree among themselves. So that correction is unusually uncertain there, and the values that it's likeliest to spoil aren't given."], "on_the_method": {"known_error": "This sort of defect wasn't checked systematically, but donors' levels deeper than 0.1 eV were 0.4 eV from measured ones on average, and anion vacancies' 0.6 eV; formation energies were 0.5 eV off for Schottky and Frenkel pairs, nearly all in halides, and a like calculation of neutral oxygen vacancies was 0.8 eV off."}}, "run_times": {"this_property": ["Our DFT code, r²SCAN single point (8 atoms, 60 k-points): 9 s on 4 vCPUs (AMD EPYC).", "Our DFT code, HSE06 single point with band energies (8 atoms, 60 k-points, bands at 4 k-points): 75 s on 16 vCPUs (AMD EPYC).", "Our DFT code, r²SCAN single point with band energies (8 atoms, 128 k-points, bands at 4 k-points): 7 s on 4 vCPUs (AMD EPYC).", "Our DFT code, r²SCAN DFPT Γ-point phonons, permittivity and Born charges with their ground state (8 atoms, 96 k-points, further k-points of its own for the field's response): 49 s on 16 vCPUs (AMD EPYC).", "pydefect, finite-size charge corrections, 43 runs: 2 to 3 s each on 4 vCPUs, summing to 92 s.", "Its runs, timed or not, include those on the perfect crystal, and any on an element, but not those behind its hull of competing phases."]}}